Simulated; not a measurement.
{"title": "On α-AlF₃(11-20), one Al atom takes 2 H in exchange for the surface's halide", "sort": "ligand exchange", "process": "A model of a step in thermal atomic layer etching. Materials and reagents are varied systematically, so this pair needn't be a known or workable etch.", "surface": "α-AlF₃(11-20). The reacting atom is one of the top Al atoms, chosen for its low coordination. It starts with 5 F as neighbours, of which 1 F is terminal.", "notation": "Each energy is that of its equation's right side less the left, so it's negative where energy is released. What isn't in square brackets is a gas.", "series": [{"series": "On fluorides and fluorinated surfaces, a metal atom takes 2 H in exchange for the surface's halide", "what_changes": "the surface", "here": "α-AlF₃(11-20)"}, {"series": "On surfaces of AlF₃, a metal atom takes 2 H in exchange for the surface's halide", "what_changes": "the face or the site", "here": "α-AlF₃(11-20)"}, {"series": "On α-AlF₃(11-20), one Al atom takes 2 of an anionic ligand in exchange for the surface's halide", "what_changes": "the ligand", "here": "H"}, {"series": "On α-AlF₃(11-20), one Al atom takes one H after another", "what_changes": "their number", "here": 2}], "method": {"slab": "The slab was cut from the crystal, at r²SCAN+rVV10's lattice, as a stoichiometric and nonpolar one whose ending the learned potential PET-MAD chose. Both its sides were relaxed in r²SCAN+rVV10 before its lowest atoms were held. For this record DFT relaxed all but the 20 held atoms of the slab's 128 (Al₃₂F₉₆), in a periodic cell of 11.85 by 12.49 Å at 69° (1.39 nm²) that is 30 Å high.", "dft": "Plane-wave PAW DFT in our DFT code, with a cutoff of 570 eV (around which the plane waves fade out), the Γ point alone, Gaussian smearing of 0.02 eV and a dipole correction. Each gas is one molecule in a box, at the same cutoff. Structures were converged on r²SCAN+rVV10's own forces, to 0.03 eV/Å unless a doubt says otherwise, by our optimiser, in which a learned potential only chooses the next point. Each energy is then a single point with a search for lower electronic states, magnetic ones included. The values in HSE06-D3(BJ), rev-vdW-DF2, RPBE and ωB97M-V are such single points on r²SCAN+rVV10's structures, and not those methods' own minima or saddles. RPBE has no dispersion term, so can put a state that dispersion binds, as it does a large adsorbed molecule, far too high.", "search": "Each changed surface was searched with the potential PET-MAD-S 1.6, learned from r²SCAN without spin, with D3(BJ) added, in 144 to 480 relaxations from random starts, short hot dynamics, ligands placed anew and hops of anions. Only forms in which every ligand is whole and bonded to the reacting atom, and no other metal atom has moved by over 1.6 Å, were counted. Those counts include a deeper search, from new starts and with more moves of anions, for the surface with 2 H on its Al atom and 2 F fewer and the surface without its Al atom and 3 F. The vacancy was also searched without the limit on moves. Molecules' shapes and spins were searched with the learned potential OrbMol-v2. DFT relaxed the lowest one or few of each, and its own lowest is given. A lower form may exist.", "crystal": "The bulk crystal is AlF₃ in the space group R-3c, relaxed in r²SCAN+rVV10, with a 5×5×5 mesh of k-points."}, "known_errors": ["This sort missed our check against the temperatures at which chlorosilanes and TiCl₄ begin to etch fluoride powders, which tests only an order. Over 17 cases, the energy of an atom's whole removal from one flat face in r²SCAN+rVV10 put 28 of 38 like pairs (74%) in the measured order, where the mark was 75% and chance gives 50%. Those cases rest on seven slabs, and no other ligand or sort of surface was tested.", "A search with twice the effort and another seed led DFT to a form of one of the changed surfaces over 0.1 eV lower in 11 of 46 repeated cases (by up to 1.33 eV). Those repeats were made without any deeper search. On halides, slabs with 1.5 to 2.1 times the atoms changed 12 cases' energies by 0.076 eV on average (2.1% of their mean size), and by at most 0.22. VASP, on the same structures and where it found the same total moments, changed 26 cases' energies by 0.035 eV on average (1.3% of their mean size), and by at most 0.18. A finer k-mesh changed 24 cases' energies by 0.007 eV on average (0.2% of their mean size), and by at most 0.08.", "With two or more ligands on the atom, one search alone can miss a far lower form. ", "Molecules and crystals passed our check of the changes between like cases, against measured or tabulated enthalpies, which include the vibrations that these energies lack. r²SCAN+rVV10's mean errors, with their shares of the enthalpies' mean size, were 0.17 eV (5%) for 19 sublimations of halides, 0.10 eV (9%) for 13 gaseous dimers and adducts, 0.31 eV (33%) for 9 gas reactions that each exchange two to four F for Cl (half of it from InF₃ alone) and 0.33 eV (35%) for 4 reactions that form gaseous acetylacetonates. In the first two groups its values mostly lie above the enthalpies. On r²SCAN+rVV10's structures the four shares were 4, 8, 50 and 52% in HSE06-D3(BJ); 11, 10, 39 and 46% in rev-vdW-DF2; 43, 42, 41 and 53% in RPBE; 4, 5, 35 and 24% in ωB97M-V.", "Energies are electronic ones, extrapolated to no smearing, with no zero-point, thermal or entropy terms and no spin–orbit coupling. They hold for this slab and coverage, and the slab's size wasn't varied for this case.", "These are differences between minima. No barrier was calculated, nor any decomposition of the ligands, and each gas is the one written molecule, though some would condense or form larger ones."], "values": [{"quantity": "energy to take up the last ligand from its acid", "definition": "[the surface with 1 H on its Al atom and 1 F fewer] + H₂ → [the surface with 2 H on its Al atom and 2 F fewer] + HF", "eV": {"r²SCAN+rVV10": 2.38, "HSE06-D3(BJ)": 2.11, "rev-vdW-DF2": 2.16, "RPBE": 1.86, "ωB97M-V": 2.3}, "agreement": "The 4 methods with dispersion agree on the sign, and span 0.27 eV, or 11% of r²SCAN+rVV10's value. RPBE, without dispersion, has the same sign as r²SCAN+rVV10."}, {"quantity": "energy for the atom to leave with its ligands", "definition": "[the surface with 2 H on its Al atom and 2 F fewer] → [the surface without its Al atom and 3 F] + AlH₂F", "eV": {"r²SCAN+rVV10": 3.59, "HSE06-D3(BJ)": 3.35, "rev-vdW-DF2": 3.02, "RPBE": 1.95, "ωB97M-V": 3.37}, "agreement": "The 4 methods with dispersion agree on the sign, and span 0.57 eV, or 16% of r²SCAN+rVV10's value. RPBE, without dispersion, has the same sign as r²SCAN+rVV10."}, {"quantity": "energy for the atom to leave as its plain halide", "definition": "[the starting surface] → [the surface without its Al atom and 3 F] + AlF₃", "eV": {"r²SCAN+rVV10": 4.28, "HSE06-D3(BJ)": 3.91, "rev-vdW-DF2": 3.52, "RPBE": 2.24, "ωB97M-V": 4.06}, "agreement": "The 4 methods with dispersion agree on the sign, and span 0.76 eV, or 18% of r²SCAN+rVV10's value. RPBE, without dispersion, has the same sign as r²SCAN+rVV10."}, {"quantity": "energy of the whole removal from this site", "definition": "[the starting surface] + 2 H₂ → [the surface without its Al atom and 3 F] + AlH₂F + 2 HF", "eV": {"r²SCAN+rVV10": 7.75, "HSE06-D3(BJ)": 7.02, "rev-vdW-DF2": 6.81, "RPBE": 5.32, "ωB97M-V": 7.32}, "agreement": "The 4 methods with dispersion agree on the sign, and span 0.94 eV, or 12% of r²SCAN+rVV10's value. RPBE, without dispersion, has the same sign as r²SCAN+rVV10."}, {"quantity": "energy of the vacancy's healing", "definition": "[the surface without its Al atom and 3 F] → [the surface without its Al atom and 3 F, with its other metal atoms free to change sites]", "eV": {"HSE06-D3(BJ)": -0.85, "rev-vdW-DF2": -0.84, "RPBE": -0.67, "ωB97M-V": -0.92}}, {"quantity": "energy of the whole removal from the bulk crystal", "definition": "[one Al atom's share of the bulk crystal] + 2 H₂ → AlH₂F + 2 HF", "eV": {"r²SCAN+rVV10": 6.9, "HSE06-D3(BJ)": 6.25, "rev-vdW-DF2": 6.12, "RPBE": 4.9, "ωB97M-V": 6.51}, "agreement": "The 4 methods with dispersion agree on the sign, and span 0.78 eV, or 11% of r²SCAN+rVV10's value. RPBE, without dispersion, has the same sign as r²SCAN+rVV10."}, {"quantity": "dimerisation energy of the product", "definition": "2 AlH₂F → (AlH₂F)₂", "eV": {"r²SCAN+rVV10": -2.07, "HSE06-D3(BJ)": -1.93, "rev-vdW-DF2": -1.78, "RPBE": -1.5, "ωB97M-V": -1.95}, "agreement": "The 4 methods with dispersion agree on the sign, and span 0.29 eV, or 14% of r²SCAN+rVV10's value. RPBE, without dispersion, has the same sign as r²SCAN+rVV10."}, {"quantity": "energy to take up the last ligand from another reagent", "definition": "[the surface with 1 H on its Al atom and 1 F fewer] + SiH₄ → [the surface with 2 H on its Al atom and 2 F fewer] + SiH₃F", "eV": {"r²SCAN+rVV10": 1.23, "HSE06-D3(BJ)": 1.11, "rev-vdW-DF2": 1.06, "RPBE": 0.89, "ωB97M-V": 1.2}, "agreement": "The 4 methods with dispersion agree on the sign, and span 0.17 eV, or 14% of r²SCAN+rVV10's value. RPBE, without dispersion, has the same sign as r²SCAN+rVV10."}, {"quantity": "energy of the whole removal from this site by that reagent", "definition": "[the starting surface] + 2 SiH₄ → [the surface without its Al atom and 3 F] + AlH₂F + 2 SiH₃F", "eV": {"r²SCAN+rVV10": 5.43, "HSE06-D3(BJ)": 5.02, "rev-vdW-DF2": 4.61, "RPBE": 3.38, "ωB97M-V": 5.11}, "agreement": "The 4 methods with dispersion agree on the sign, and span 0.82 eV, or 15% of r²SCAN+rVV10's value. RPBE, without dispersion, has the same sign as r²SCAN+rVV10."}], "notes": ["The energies of leaving and removal are to the vacancy at the atom's own site. Adding the energy of healing gives them once its neighbours have moved."], "states": {"about": "All of these are r²SCAN+rVV10's, unless a key names another method. An atom's number is its place in the cell, and a bonded neighbour is any atom within about 1.3 times the sum of the covalent radii. A slab's gap and edges are those of the whole thin slab at its k-points, surface states and underside included, so they aren't the material's own. Where a molecule has no bound empty level, its LUMO is a state of its box. The dipole is the whole cell's, and is positive where its positive end is on top. Numbers differ from state to state. Positions are those of the reacting atom, its ligands and their bonded neighbours, or of the atoms around a vacancy, with the vacuum along +z.", "each": [{"state": "the starting surface", "formula": "Al₃₂F₉₆", "bonded_neighbours_Å": {"Al32": "F117 1.64, F90 1.76, F87 1.79, F86 1.81, F102 1.83"}, "bonds_that_tie_it_to_the_surface_Å": {"Al32": [1.76, 1.79, 1.81, 1.83]}, "bader_charges_e": {"Al32": 2.65}, "gap_eV": {"r²SCAN+rVV10": 7.12, "HSE06-D3(BJ)": 8.54}, "band_edges_from_the_vacuum_eV": {"r²SCAN+rVV10": {"highest_filled": -10.54, "lowest_empty": -3.43}, "HSE06-D3(BJ)": {"highest_filled": -11.74, "lowest_empty": -3.2}}, "dipole_e_Å": 0.0, "positions_Å": "Al32 2.21 5.83 14.37; F86 1.20 7.26 14.83; F87 0.74 5.15 13.60; F90 2.78 6.72 12.96; F102 3.07 4.34 13.75; F117 3.17 5.92 15.69"}, {"state": "the surface with 1 H on its Al atom and 1 F fewer", "formula": "Al₃₂HF₉₅", "bonded_neighbours_Å": {"Al32": "H128 1.56, F90 1.79, F87 1.80, F86 1.83, F117 1.86"}, "bonds_that_tie_it_to_the_surface_Å": {"Al32": [1.79, 1.8, 1.83, 1.86]}, "ligands'_bonds_to_metal_atoms_Å": ["H: H128–Al32 1.56"], "rise_from_its_starting_place_Å": 0.08, "bader_charges_e": {"Al32": 2.54, "H128": -0.71}, "gap_eV": {"r²SCAN+rVV10": 5.94, "HSE06-D3(BJ)": 6.86}, "dipole_e_Å": 0.11}, {"state": "the surface with 2 H on its Al atom and 2 F fewer", "formula": "Al₃₂H₂F₉₄", "other_starts_relaxed_by_dft_lie_higher_by_eV": [0.01, 0.06], "bonded_neighbours_Å": {"Al32": "H128 1.56, H127 1.79, F89 1.78, F86 1.79, F116 1.86"}, "bonds_that_tie_it_to_the_surface_Å": {"Al32": [1.78, 1.79, 1.86]}, "ligands'_bonds_to_metal_atoms_Å": ["H: H127–Al30 1.68, H127–Al32 1.79", "H: H128–Al32 1.56"], "rise_from_its_starting_place_Å": 0.07, "bader_charges_e": {"Al32": 2.5, "H127": -0.78, "H128": -0.7, "sum over the ligands": -1.49}, "gap_eV": {"r²SCAN+rVV10": 5.59, "HSE06-D3(BJ)": 6.47}, "band_edges_from_the_vacuum_eV": {"r²SCAN+rVV10": {"highest_filled": -8.84, "lowest_empty": -3.25}, "HSE06-D3(BJ)": {"highest_filled": -9.48, "lowest_empty": -3.0}}, "dipole_e_Å": 0.1, "positions_Å": "Al30 0.22 8.63 14.35; Al32 2.13 5.84 14.44; F86 0.70 5.18 13.58; F89 2.80 6.71 13.04; F116 3.09 4.37 13.84; H127 1.20 7.33 14.76; H128 2.69 5.80 15.89"}, {"state": "H₂", "formula": "H₂", "bonded_neighbours_Å": {"H1": "H2 0.74"}, "bader_charges_e": {"H1": 0.0, "H2": 0.0}}, {"state": "HF", "formula": "HF", "bonded_neighbours_Å": {"H1": "F2 0.92"}, "bader_charges_e": {"H1": 0.72, "F2": -0.72}}, {"state": "the surface without its Al atom and 3 F", "formula": "Al₃₁F₉₃", "other_starts_relaxed_by_dft_lie_higher_by_eV": [0.06, 0.1, 0.26, 0.53], "bonded_neighbours_Å": {"F113": "Al21 1.68", "F85": "Al16 1.67", "Al21": "F113 1.68, F88 1.82, F90 1.83, F87 1.83, F101 1.85, F89 1.87", "Al30": "F112 1.61, F73 1.71, F83 1.71, F108 1.75", "Al24": "F116 1.61, F106 1.71, F98 1.71, F104 1.71"}, "gap_eV": {"r²SCAN+rVV10": 6.67, "HSE06-D3(BJ)": 8.06}, "dipole_e_Å": 0.44, "positions_Å": "Al21 15.94 7.26 12.10; Al24 15.96 2.72 14.42; Al30 12.26 8.63 14.19; F85 12.39 5.20 13.55; F113 14.55 6.82 12.94"}, {"state": "AlH₂F", "formula": "AlH₂F", "bonded_neighbours_Å": {"Al1": "H3 1.57, H2 1.57, F4 1.65"}, "bader_charges_e": {"Al1": 2.37, "H2": -0.74, "H3": -0.74, "F4": -0.89}, "homo_lumo_gap_eV": {"r²SCAN+rVV10": 6.01, "HSE06-D3(BJ)": 6.61}, "positions_Å": "Al1 7.66 8.07 7.95; H2 9.21 8.25 8.05; H3 6.85 7.65 6.67; F4 6.78 8.35 9.32"}, {"state": "AlF₃", "formula": "AlF₃", "bonded_neighbours_Å": {"Al1": "F4 1.63, F3 1.63, F2 1.63"}, "bader_charges_e": {"Al1": 2.6, "F4": -0.87}}, {"state": "the surface without its Al atom and 3 F, with its other metal atoms free to change sites", "formula": "Al₃₁F₉₃", "other_starts_relaxed_by_dft_lie_higher_by_eV": [0.0, 0.1], "bonded_neighbours_Å": {"F88": "Al30 1.76, Al21 1.79", "F85": "Al16 1.80, Al30 1.84", "Al30": "F113 1.63, F88 1.76, F73 1.78, F85 1.84, F83 1.87", "F100": "Al24 1.64", "Al27": "F111 1.62, F108 1.68, F109 1.72, F107 1.72"}, "gap_eV": {"r²SCAN+rVV10": 6.77, "HSE06-D3(BJ)": 8.18}, "dipole_e_Å": 0.13}, {"state": "(AlH₂F)₂", "formula": "Al₂H₄F₂", "bonded_neighbours_Å": {"Al1": "H3 1.57, H2 1.57, F4 1.82, F8 1.82", "Al5": "H6 1.57, H7 1.57, F8 1.82, F4 1.82"}, "bader_charges_e": {"Al1": 2.41, "Al5": 2.41, "H7": -0.75, "F8": -0.92}}, {"state": "SiH₄", "formula": "SiH₄", "bonded_neighbours_Å": {"Si1": "H2 1.48, H4 1.48, H3 1.48, H5 1.48"}, "bader_charges_e": {"Si1": 2.77, "H5": -0.69}}, {"state": "SiH₃F", "formula": "SiH₃F", "bonded_neighbours_Å": {"Si1": "H3 1.48, H2 1.48, H4 1.48, F5 1.60"}, "bader_charges_e": {"Si1": 2.96, "H4": -0.7, "F5": -0.87}}]}, "run_times": ["r²SCAN+rVV10 relaxation in our DFT code, with the learned potential PET-MAD choosing the steps, 13 runs (124 to 128 atoms): 43 to 238 s each on 16 vCPUs (AMD EPYC, Intel Xeon).", "r²SCAN+rVV10 single point in our DFT code, with a search for lower electronic states, 13 runs (124 to 128 atoms): 46 to 285 s each on 16 vCPUs (AMD EPYC, Intel Xeon, Intel Xeon Platinum 8488C).", "search for low forms with the learned potential PET-MAD and D3(BJ), 7 runs (124 to 128 atoms): 1,160 to 3,736 s each on 16 vCPUs (AMD EPYC, Intel Xeon).", "search for low forms with the learned potential PET-MAD and D3(BJ) (128 atoms): 2,065 s on 32 vCPUs (Intel Xeon).", "rev-vdW-DF2 single point in our DFT code, with a search for lower electronic states, 5 runs (124 to 128 atoms): 34 to 98 s each on 16 vCPUs (AMD EPYC, Intel Xeon).", "RPBE single point in our DFT code, with a search for lower electronic states, 5 runs (124 to 128 atoms): 24 to 78 s each on 16 vCPUs (AMD EPYC, Intel Xeon).", "HSE06-D3(BJ) single point in our DFT code, with a search for lower electronic states, 3 runs (124 to 128 atoms): 11 s each on one H200.", "ωB97M-V single point in our DFT code, with a search for lower electronic states, 3 runs (124 to 128 atoms): 23 to 42 s each on one H200.", "HSE06-D3(BJ) single point in our DFT code, with a search for lower electronic states (128 atoms): 206 s on 16 vCPUs (AMD EPYC).", "ωB97M-V single point in our DFT code, with a search for lower electronic states (128 atoms): 1,140 s on 16 vCPUs (Intel Xeon).", "HSE06-D3(BJ) single point in our DFT code, with a search for lower electronic states (128 atoms): 14 s on one H100.", "ωB97M-V single point in our DFT code, with a search for lower electronic states (128 atoms): 28 s on one H100.", "search for a molecule's low forms with the learned potential OrbMol-v2, 7 runs (2 to 7 atoms): 13 to 26 s each on 8 vCPUs (AMD EPYC).", "r²SCAN+rVV10 relaxation of a molecule in our DFT code, with the learned potential OrbMol-v2 choosing the steps, 7 runs (2 to 8 atoms): 10 to 37 s each on 16 vCPUs (AMD EPYC, Intel Xeon).", "r²SCAN+rVV10 single point of a molecule in our DFT code, with a search for lower electronic states, 7 runs (2 to 8 atoms): 29 to 121 s each on 8 vCPUs (AMD EPYC, Intel Xeon).", "rev-vdW-DF2 single point of a molecule in our DFT code, with a search for lower electronic states, 7 runs (2 to 8 atoms): 16 to 53 s each on 8 vCPUs (AMD EPYC, Intel Xeon).", "RPBE single point of a molecule in our DFT code, with a search for lower electronic states, 7 runs (2 to 8 atoms): 8 to 23 s each on 8 vCPUs (AMD EPYC, Intel Xeon).", "HSE06-D3(BJ) single point of a molecule in our DFT code, with a search for lower electronic states, 7 runs (2 to 8 atoms): 19 to 56 s each on 8 vCPUs (AMD EPYC, Intel Xeon).", "ωB97M-V single point of a molecule in our DFT code, with a search for lower electronic states, 6 runs (2 to 5 atoms): 63 to 215 s each on 8 vCPUs (AMD EPYC, Intel Xeon).", "a run of our DFT code that needed more memory (8 atoms): 118 s on 8 vCPUs (Intel Xeon).", "ωB97M-V single point of a molecule in our DFT code, with a search for lower electronic states (8 atoms): 86 s on 16 vCPUs (AMD EPYC).", "r²SCAN+rVV10 single point of the bulk crystal in our DFT code, with a search for lower electronic states (8 atoms): 4 s on 16 vCPUs (AMD EPYC).", "rev-vdW-DF2 single point of the bulk crystal in our DFT code, with a search for lower electronic states (8 atoms): 4 s on 16 vCPUs (AMD EPYC).", "RPBE single point of the bulk crystal in our DFT code, with a search for lower electronic states (8 atoms): 3 s on 16 vCPUs (AMD EPYC).", "HSE06-D3(BJ) single point of the bulk crystal in our DFT code, with a search for lower electronic states (8 atoms): 42 s on 16 vCPUs (AMD EPYC).", "ωB97M-V single point of the bulk crystal in our DFT code, with a search for lower electronic states (8 atoms): 23 s on one H200."]}